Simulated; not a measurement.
{"material": "β-Ga₂O₃/β-Al₀.₅In₀.₂₅Ga₁.₂₅O₃ on β-Al₀.₅In₀.₂₅Ga₁.₂₅O₃(001)", "family": "junctions of β-Ga₂O₃'s alloys", "design": {"substrate": "beta-Al0.5In0.25Ga1.25O3", "face": "001", "first": "beta-Ga2O3", "second": "beta-Al0.5In0.25Ga1.25O3"}, "junction": "β-Ga₂O₃/β-Al₀.₅In₀.₂₅Ga₁.₂₅O₃ on β-Al₀.₅In₀.₂₅Ga₁.₂₅O₃(001)", "structure": "β-gallia", "substrate": "β-Al₀.₅In₀.₂₅Ga₁.₂₅O₃", "face": "(001)", "method": {"program": "dft", "version": "0.2.0 for most permittivities and relaxations of superlattices", "settings": "PAW at 520 eV. Each layer is relaxed in r²SCAN as a strained bulk crystal. Its band edges are those of a dielectric-dependent hybrid, which is PBE0 with its share of exact exchange set once to the inverse of the layer's electronic permittivity in r²SCAN. r²SCAN adds the shifts from a finer k-mesh and from spin–orbit coupling. The potentials at the atoms of an r²SCAN superlattice line up the two layers, whose middles are held while the interfaces relax, and the barriers are the mean of its two interfaces'."}, "check_against_measurements": {"summary": "The barrier for electrons was compared with 10 measured junctions of β-(Al,Ga)₂O₃ on β-Ga₂O₃ (Bhuiyan et al., 2020, 2021 and 2023; Wakabayashi et al., 2018), each a valence offset from photoemission plus measured gaps, with up to 52% Al, which was rounded to eighths. Its mean error was 0.07 eV in a value and 0.12 eV in a change between two junctions, but nine of the ten come from one laboratory and are uncertain by 0.15 to 0.2 eV, and four are on (100), which isn't offered here since its calculated value depends by up to 0.2 eV on where the alloy's cell is cut. The barrier for holes, on which the type of alignment rests, failed its check, and the face's effect, alloys with In or more Al, other substrates and the gaps are unchecked.", "properties": {"barrier for electrons": {"bar": "met", "least_change_taken_as_resolved": "0.2 eV"}}, "failed": {"barrier for holes": "an error in a change of 0.133 eV, against a bar of 0.06 and 0.125 for predicting no change"}}, "warnings": "An alloy is one small ordered cell, the interfaces are undoped, and the atoms don't vibrate. Whether a layer could be grown, or would relax its strain, separate or take another structure, is untested.", "definitions": "The barrier for electrons is the second layer's conduction edge less the first's, and that for holes is the first's valence edge less the second's. Of the four methods, the last is the result, and the only one that the check against measurements speaks of. The substrate only sets the lattice in the plane. Strain is positive under tension, against a lattice that in an alloy is interpolated linearly between calculated ones.", "barriers_from_the_first_layer_into_the_second_eV": {"r²SCAN": {"electrons": 0.195, "holes": -0.161}, "HSE06": {"electrons": 0.151, "holes": -0.164}, "dielectric-dependent hybrid": {"electrons": 0.203, "holes": -0.07}, "that hybrid with spin–orbit coupling": {"electrons": 0.203, "holes": -0.069}}, "calculated_alignment": "between straddling and staggered, as one barrier is under 0.1 eV", "layers": [{"material": "β-Ga₂O₃", "is_an_ordered_model_of_an_alloy": false, "strains_along_the_cell_vectors_in_the_plane_percent": [0.57, 0.49], "principal_strains_in_the_plane_percent": [0.49, 0.57], "strain_along_the_growth_percent": -0.34, "mean_bonds_A": {"Ga–O": 2.003, "Ga–O in tetrahedra": 1.847}, "electronic_permittivity_r2scan": 3.78, "share_of_exact_exchange": 0.264, "orbitals_of_the_edges_r2scan": {"valence": {"O 2p": 0.986, "Ga 4p": 0.006, "Ga 3d": 0.007}, "conduction": {"O 2s": 0.317, "O 2p": 0.009, "Ga 4s": 0.663, "Ga 4p": 0.01}}, "gap_eV": {"r²SCAN": 2.966, "HSE06": 4.113, "dielectric-dependent hybrid": 4.971, "that hybrid with spin–orbit coupling": 4.972}, "structure_before_relaxing_A": {"symbols": ["O", "O", "O", "O", "O", "O", "O", "O", "O", "O", "O", "O", "Ga", "Ga", "Ga", "Ga", "Ga", "Ga", "Ga", "Ga"], "cell": [[12.324, 0.0, 0.0], [0.0, 3.054, 0.0], [-1.382215, 0.0, 5.623133]], "positions": [[1.881416, 0.0, 0.618545], [8.043416, 1.527, 0.618545], [5.757475, 0.0, 1.445145], [11.919475, 1.527, 1.445145], [9.58792, 0.0, 2.457309], [3.42592, 1.527, 2.457309], [1.353865, 0.0, 3.165824], [7.515865, 1.527, 3.165824], [5.18431, 0.0, 4.177988], [-0.97769, 1.527, 4.177988], [9.060369, 0.0, 5.004589], [2.898369, 1.527, 5.004589], [7.699825, 0.0, 1.765664], [1.537825, 1.527, 1.765664], [3.241961, 0.0, 3.85747], [9.403961, 1.527, 3.85747], [10.931486, 0.0, 1.152742], [4.769486, 1.527, 1.152742], [0.010299, 0.0, 4.470391], [6.172299, 1.527, 4.470391]]}, "structure_after_relaxing_A": {"symbols": ["O", "O", "O", "O", "O", "O", "O", "O", "O", "O", "O", "O", "Ga", "Ga", "Ga", "Ga", "Ga", "Ga", "Ga", "Ga"], "cell": [[12.324, 0.0, 0.0], [0.0, 3.054, 0.0], [-1.389085, 0.0, 5.621981]], "positions": [[1.8586, 0.0, 0.611073], [8.0206, 1.527, 0.611073], [5.762683, 0.0, 1.446001], [11.924683, 1.527, 1.446001], [9.578203, 0.0, 2.449321], [3.416203, 1.527, 2.449321], [1.356712, 0.0, 3.17266], [7.518712, 1.527, 3.17266], [5.172231, 0.0, 4.17598], [-0.989769, 1.527, 4.17598], [9.076315, 0.0, 5.010908], [2.914315, 1.527, 5.010908], [7.681995, 0.0, 1.765865], [1.519995, 1.527, 1.765865], [3.252919, 0.0, 3.856116], [9.414919, 1.527, 3.856116], [10.934348, 0.0, 1.162227], [4.772348, 1.527, 1.162227], [0.000567, 0.0, 4.459754], [6.162567, 1.527, 4.459754]]}}, {"material": "β-Al₀.₅In₀.₂₅Ga₁.₂₅O₃", "is_an_ordered_model_of_an_alloy": true, "strains_along_the_cell_vectors_in_the_plane_percent": [0.0, 0.0], "principal_strains_in_the_plane_percent": [-0.0, -0.0], "strain_along_the_growth_percent": 0.21, "mean_bonds_A": {"In–O": 2.136, "Al–O": 1.959, "Ga–O": 2.0, "Ga–O in tetrahedra": 1.848}, "electronic_permittivity_r2scan": 3.6, "share_of_exact_exchange": 0.278, "orbitals_of_the_edges_r2scan": {"valence": {"O 2p": 0.983, "Ga 3d": 0.009}, "conduction": {"O 2s": 0.293, "O 2p": 0.064, "In 5s": 0.135, "Al 3s": 0.077, "Ga 4s": 0.417, "Ga 4p": 0.008}}, "gap_eV": {"r²SCAN": 3.0, "HSE06": 4.1, "dielectric-dependent hybrid": 5.104, "that hybrid with spin–orbit coupling": 5.105}, "structure_before_relaxing_A": {"symbols": ["O", "O", "O", "O", "O", "O", "O", "O", "O", "O", "O", "O", "In", "Al", "Ga", "Al", "Ga", "Ga", "Ga", "Ga"], "cell": [[12.324, 0.0, 0.0], [0.0, 3.054, 0.0], [-1.345803, 0.0, 5.656095]], "positions": [[1.885422, 0.0, 0.62217], [8.047422, 1.527, 0.62217], [5.766833, 0.0, 1.453616], [11.928833, 1.527, 1.453616], [9.603832, 0.0, 2.471714], [3.441832, 1.527, 2.471714], [1.374365, 0.0, 3.184381], [7.536365, 1.527, 3.184381], [5.211364, 0.0, 4.202479], [-0.950636, 1.527, 4.202479], [9.092775, 0.0, 5.033925], [2.930775, 1.527, 5.033925], [7.711258, 0.0, 1.776014], [1.549258, 1.527, 1.776014], [3.266939, 0.0, 3.880081], [9.428939, 1.527, 3.880081], [10.93895, 0.0, 1.159499], [4.77695, 1.527, 1.159499], [0.039247, 0.0, 4.496596], [6.201247, 1.527, 4.496596]]}, "structure_after_relaxing_A": {"symbols": ["O", "O", "O", "O", "O", "O", "O", "O", "O", "O", "O", "O", "In", "Al", "Ga", "Al", "Ga", "Ga", "Ga", "Ga"], "cell": [[12.324, 0.0, 0.0], [0.0, 3.054, 0.0], [-1.359849, 0.0, 5.667762]], "positions": [[1.830222, -0.0, 0.669733], [8.116457, 1.527, 0.48028], [5.604048, -0.0, 1.37637], [12.005804, 1.527, 1.488882], [9.742717, 0.0, 2.602324], [3.31416, 1.527, 2.415688], [1.324118, -0.0, 3.151851], [7.640486, 1.527, 3.358929], [5.148751, -0.0, 4.127637], [-0.947633, 1.527, 4.258797], [9.253909, 0.0, 5.078506], [2.866158, 1.527, 4.970337], [7.69747, -0.0, 1.81717], [1.495562, 1.527, 1.787469], [3.204988, -0.0, 3.816988], [9.537588, 1.527, 3.981693], [11.011238, 0.0, 1.214052], [4.618577, 1.527, 1.088569], [0.041475, 0.0, 4.537378], [6.135412, 1.527, 4.454961]]}}], "superlattice": {"thicknesses_A": {"β-Al₀.₅In₀.₂₅Ga₁.₂₅O₃": 14.2, "β-Ga₂O₃": 14.1}, "atoms_held": [1, 4, 7, 10, 13, 16, 19, 21, 23, 25, 26, 28, 31, 34, 37, 39, 41, 44, 46, 48, 51, 53, 54, 56, 58, 60, 63, 66, 69, 72, 75, 78, 80, 82, 85, 88, 91, 93, 95, 98], "structure_before_relaxing_A": {"symbols": ["O", "O", "O", "O", "O", "O", "O", "O", "O", "O", "O", "O", "O", "O", "O", "O", "O", "O", "O", "O", "O", "O", "O", "O", "O", "O", "O", "O", "O", "O", "In", "In", "In", "Al", "Al", "Al", "Ga", "Ga", "Al", "Al", "Ga", "Ga", "Ga", "Ga", "Ga", "Ga", "Ga", "Ga", "Ga", "Ga", "O", "O", "O", "O", "O", "O", "O", "O", "O", "O", "O", "O", "O", "O", "O", "O", "O", "O", "O", "O", "O", "O", "O", "O", "O", "O", "O", "O", "O", "O", "Ga", "Ga", "Ga", "Ga", "Ga", "Ga", "Ga", "Ga", "Ga", "Ga", "Ga", "Ga", "Ga", "Ga", "Ga", "Ga", "Ga", "Ga", "Ga", "Ga"], "cell": [[12.324, 0.0, 0.0], [0.0, 3.054, 0.0], [5.451665, 0.0, 28.224357]], "positions": [[1.830222, 0.0, 0.669733], [12.794373, 0.0, 6.337495], [11.434524, 0.0, 12.005257], [8.116457, 1.527, 0.48028], [6.756608, 1.527, 6.148042], [5.396759, 1.527, 11.815804], [5.604048, 0.0, 1.37637], [4.244199, 0.0, 7.044132], [2.88435, 0.0, 12.711894], [12.005804, 1.527, 1.488882], [10.645955, 1.527, 7.156644], [9.286106, 1.527, 12.824406], [9.742717, 0.0, 2.602324], [8.382868, 0.0, 8.270086], [7.023019, 0.0, 13.937848], [3.31416, 1.527, 2.415688], [1.954311, 1.527, 8.08345], [12.918462, 1.527, 13.751212], [1.324118, 0.0, 3.151851], [12.288269, 0.0, 8.819613], [7.640486, 1.527, 3.358929], [6.280637, 1.527, 9.026691], [5.148751, 0.0, 4.127637], [3.788902, 0.0, 9.795399], [11.376367, 1.527, 4.258797], [10.016518, 1.527, 9.926559], [9.253909, 0.0, 5.078506], [7.89406, 0.0, 10.746268], [2.866158, 1.527, 4.970337], [13.830309, 1.527, 10.638099], [7.69747, 0.0, 1.81717], [6.337621, 0.0, 7.484932], [4.977772, 0.0, 13.152694], [1.495562, 1.527, 1.787469], [12.459713, 1.527, 7.455231], [11.099864, 1.527, 13.122993], [3.204988, 0.0, 3.816988], [1.845139, 0.0, 9.48475], [9.537588, 1.527, 3.981693], [8.177739, 1.527, 9.649455], [11.011238, 0.0, 1.214052], [9.651389, 0.0, 6.881814], [8.29154, 0.0, 12.549576], [4.618577, 1.527, 1.088569], [3.258728, 1.527, 6.756331], [14.222879, 1.527, 12.424093], [12.365475, 0.0, 4.537378], [11.005626, 0.0, 10.20514], [6.135412, 1.527, 4.454961], [4.775563, 1.527, 10.122723], [10.088435, 0.0, 17.591468], [8.69935, 0.0, 23.21345], [3.926435, 1.527, 17.591468], [14.86135, 1.527, 23.21345], [13.992518, 0.0, 18.426397], [12.603433, 0.0, 24.048377], [7.830518, 1.527, 18.426397], [6.441433, 1.527, 24.048377], [5.484038, 0.0, 19.429716], [16.418953, 0.0, 25.051698], [11.646038, 1.527, 19.429716], [10.256953, 1.527, 25.051698], [10.975632, 0.0, 14.531074], [9.586547, 0.0, 20.153056], [8.197462, 0.0, 25.775037], [4.813632, 1.527, 14.531074], [15.748547, 1.527, 20.153056], [14.359462, 1.527, 25.775037], [14.791151, 0.0, 15.534394], [13.402066, 0.0, 21.156376], [12.012981, 0.0, 26.778357], [8.629151, 1.527, 15.534394], [7.240066, 1.527, 21.156376], [5.850981, 1.527, 26.778357], [6.371235, 0.0, 16.369322], [4.98215, 0.0, 21.991304], [15.917065, 0.0, 27.613285], [12.533235, 1.527, 16.369322], [11.14415, 1.527, 21.991304], [9.755065, 1.527, 27.613285], [15.91183, 0.0, 18.74626], [14.522745, 0.0, 24.368241], [9.74983, 1.527, 18.74626], [8.360745, 1.527, 24.368241], [12.871839, 0.0, 15.21453], [11.482754, 0.0, 20.836512], [10.093669, 0.0, 26.458493], [6.709839, 1.527, 15.21453], [5.320754, 1.527, 20.836512], [16.255669, 1.527, 26.458493], [6.840183, 0.0, 18.142622], [5.451098, 0.0, 23.764604], [13.002183, 1.527, 18.142622], [11.613098, 1.527, 23.764604], [9.619487, 0.0, 15.818168], [8.230402, 0.0, 21.440149], [6.841317, 0.0, 27.062131], [3.457487, 1.527, 15.818168], [14.392402, 1.527, 21.440149], [13.003317, 1.527, 27.062131]]}, "structure_after_relaxing_A": {"symbols": ["O", "O", "O", "O", "O", "O", "O", "O", "O", "O", "O", "O", "O", "O", "O", "O", "O", "O", "O", "O", "O", "O", "O", "O", "O", "O", "O", "O", "O", "O", "In", "In", "In", "Al", "Al", "Al", "Ga", "Ga", "Al", "Al", "Ga", "Ga", "Ga", "Ga", "Ga", "Ga", "Ga", "Ga", "Ga", "Ga", "O", "O", "O", "O", "O", "O", "O", "O", "O", "O", "O", "O", "O", "O", "O", "O", "O", "O", "O", "O", "O", "O", "O", "O", "O", "O", "O", "O", "O", "O", "Ga", "Ga", "Ga", "Ga", "Ga", "Ga", "Ga", "Ga", "Ga", "Ga", "Ga", "Ga", "Ga", "Ga", "Ga", "Ga", "Ga", "Ga", "Ga", "Ga"], "cell": [[12.324, 0.0, 0.0], [0.0, 3.054, 0.0], [5.451665, 0.0, 28.224357]], "positions": [[1.825133, 0.0, 0.6849], [12.794373, 0.0, 6.337495], [11.449144, 0.0, 12.001897], [8.151507, 1.527, 0.463946], [6.756608, 1.527, 6.148042], [5.379994, 1.527, 11.806068], [5.612135, 0.0, 1.415855], [4.244199, 0.0, 7.044132], [2.844995, -0.0, 12.696382], [12.005692, 1.527, 1.477128], [10.645955, 1.527, 7.156644], [9.301419, 1.527, 12.825746], [9.744242, 0.0, 2.6114], [8.382868, 0.0, 8.270086], [6.994374, -0.0, 13.85784], [3.313317, 1.527, 2.426502], [1.954311, 1.527, 8.08345], [12.919189, 1.527, 13.773015], [1.321165, -0.0, 3.154284], [12.288269, 0.0, 8.819613], [7.639597, 1.527, 3.352079], [6.280637, 1.527, 9.026691], [5.144608, 0.0, 4.144251], [3.788902, 0.0, 9.795399], [11.37612, 1.527, 4.257089], [10.016518, 1.527, 9.926559], [9.253909, 0.0, 5.078506], [7.896728, -0.0, 10.737136], [2.866158, 1.527, 4.970337], [13.816219, 1.527, 10.631225], [7.709699, -0.0, 1.796678], [6.337621, 0.0, 7.484932], [4.921817, -0.0, 13.126563], [1.495783, 1.527, 1.797556], [12.459713, 1.527, 7.455231], [11.1213, 1.527, 13.120667], [3.207405, 0.0, 3.821624], [1.845139, 0.0, 9.48475], [9.531785, 1.527, 3.982286], [8.177739, 1.527, 9.649455], [11.006873, 0.0, 1.227998], [9.651389, 0.0, 6.881814], [8.308239, -0.0, 12.525527], [4.634125, 1.527, 1.115807], [3.258728, 1.527, 6.756331], [14.193017, 1.527, 12.419965], [12.365475, 0.0, 4.537378], [11.00961, -0.0, 10.19989], [6.135412, 1.527, 4.454961], [4.772513, 1.527, 10.112334], [10.113339, 0.0, 17.601117], [8.69935, 0.0, 23.21345], [3.907339, 1.527, 17.597403], [14.86135, 1.527, 23.21345], [13.992518, 0.0, 18.426397], [12.608635, 0.0, 24.057371], [7.830518, 1.527, 18.426397], [6.436925, 1.527, 24.031359], [5.484038, 0.0, 19.429716], [16.432402, 0.0, 25.068935], [11.646038, 1.527, 19.429716], [10.247481, 1.527, 25.035114], [10.953237, -0.0, 14.484087], [9.586547, 0.0, 20.153056], [8.177006, -0.0, 25.763567], [4.819706, 1.527, 14.65504], [15.748547, 1.527, 20.153056], [14.38149, 1.527, 25.764089], [14.754072, -0.0, 15.491132], [13.402066, 0.0, 21.156376], [11.972968, -0.0, 26.764628], [8.673818, 1.527, 15.576796], [7.240066, 1.527, 21.156376], [5.886957, 1.527, 26.790182], [6.408395, 0.0, 16.38853], [4.98215, 0.0, 21.991304], [15.992582, 0.0, 27.66274], [12.522912, 1.527, 16.357701], [11.14415, 1.527, 21.991304], [9.678072, 1.527, 27.564442], [15.91183, 0.0, 18.74626], [14.546839, 0.0, 24.371074], [9.74983, 1.527, 18.74626], [8.341327, 1.527, 24.365908], [12.824412, -0.0, 15.18772], [11.482754, 0.0, 20.836512], [10.061557, -0.0, 26.42325], [6.776587, 1.527, 15.257246], [5.320754, 1.527, 20.836512], [16.285885, 1.527, 26.501827], [6.848233, 0.0, 18.159589], [5.451098, 0.0, 23.764604], [12.994035, 1.527, 18.1395], [11.613098, 1.527, 23.764604], [9.655951, 0.0, 15.824371], [8.230402, 0.0, 21.440149], [6.864209, 0.0, 27.114539], [3.397751, 1.527, 15.848851], [14.392402, 1.527, 21.440149], [12.982082, 1.527, 26.983639]]}}, "run_times": ["r²SCAN relaxation of a strained layer in the DFT code, 2 runs (20 atoms): 35 to 56 s each on 16 vCPUs (AMD EPYC, Intel Xeon).", "r²SCAN bands and permittivity of a strained layer in the DFT code, 2 runs (20 atoms): 74 to 144 s each on 16 vCPUs (AMD EPYC, Intel Xeon).", "r²SCAN, HSE06, dielectric-dependent hybrid and spin–orbit levels of a strained layer in the DFT code, 2 runs (20 atoms): 64 to 77 s each on 16 vCPUs (AMD EPYC).", "r²SCAN relaxation of the superlattice (100 atoms): 128 s on 16 vCPUs (Intel Xeon)."]}